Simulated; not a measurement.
{"formula": "Li6CoCl8", "space_group": "Fm-3m", "property": "dielectric response", "method": {"name": "r²SCAN+U (U = 2.3 eV on Co) finite displacements for the vibrations and the Born charges, by forces and Berry phases, and HSE06 perturbation theory for the electronic permittivity, at 0 K, in its magnetic order and averaged over that order's domains", "program": "dft", "known_error": "In our tests of this method on magnetic insulators in which HSE06 gave a value, most of them with a U, the electronic permittivity was typically 5% from the measured one (12 crystals, whose mean errors reached 10%), and the static one typically 7% (15, many measured at room temperature, whose mean errors reached 21%)."}, "notes": ["The indices and the reflectance, at normal incidence, hold well below the gap and above the vibrations, and the polarisability is by Clausius and Mossotti's relation.", "Tensors have x along a and y in the plane of a and b, and a Born tensor is that of the atom at its site's listed position, with a row for each direction of the field. An element's sites are numbered in the structure's order.", "The listed frequencies are harmonic, at Γ and transverse, with each degenerate set given once. Stability away from Γ wasn't calculated.", "The remaining notes are on the crystal's structure and ground state.", "In our tests on five chlorides and bromides, the gap in r²SCAN with a U was up to 1.5 eV too narrow.", "r²SCAN+U can choose the wrong magnetic order, or give one to a crystal that really has none."], "caution": "Some of these results are doubtful; see the notes after them.", "values": {"static_permittivity": 10.3, "electronic_permittivity": 2.91, "ionic_permittivity": 7.37, "refractive_index": 1.71, "principal_refractive_indices": [1.705, 1.705, 1.705], "birefringence": 0.0, "reflectance_below_the_gap": 0.068, "electronic_polarisability_Å3_per_formula_unit": 24.8, "static_permittivity_tensor": [[10.3, 0, 0], [0, 10.3, 0], [0, 0, 10.3]], "electronic_permittivity_tensor": [[2.91, 0, 0], [0, 2.91, 0], [0, 0, 2.91]], "born_charges_e": [{"site": "Li", "mean": 1.17, "tensor": [[1.18, 0, 0], [0, 1.17, 0.23], [0, 0.23, 1.17]]}, {"site": "Co", "mean": 1.92}, {"site": "Cl1", "mean": -1.16}, {"site": "Cl2", "mean": -1.1, "tensor": [[-1.16, 0, 0], [0, -1.07, 0], [0, 0, -1.07]]}], "infrared_active_frequencies_cm-1": [116, 181, 196, 218, 227, 353], "permittivity_that_each_adds": [0.01, 0.01, 6.9, 0.27, 0.16, 0.01], "other_optical_frequencies_cm-1": [115, 118, 130, 154, 187, 203, 212, 218, 244, 402], "highest_polar_longitudinal_frequency_cm-1": 375}, "structure": {"cell": {"a": 10.231}, "sites": [["Li", "24d", 0, 0.25, 0.25], ["Co", "4a", 0, 0, 0], ["Cl", "8c", 0.25, 0.25, 0.25], ["Cl", "24e", 0.2402, 0, 0]], "relaxed_in": "r²SCAN+U (U = 2.3 eV on Co)", "starting_structure": "a measured one from the Crystallography Open Database"}, "ground_state": {"method": "r²SCAN+U", "program": "dft", "energy_above_hull_meV_per_atom": 0, "magnetic_order": "antiferromagnetic"}, "notes_on_the_results": {"notes": ["Those differ slightly, which adds to the error of any difference between the runs, and can by itself fail a check.", "Perturbation theory here doesn't take r²SCAN with spin, so the electronic permittivity is HSE06's, on the same structure. The field's k-mesh was a little too coarse. So HSE06's response is corrected by half of the change that PBEsol+U shows from that mesh to a converged one, since HSE06's electronic permittivity changed by about that share in our tests. Uncorrected, the mean electronic permittivity is 2.88.", "Of the 7.37 that the ions add to the mean permittivity, 6.90 comes from the vibration at 196 cm⁻¹ (kinetic energy 79% Li and 18% Cl). The polar vibrations' mean frequency, weighted by what each adds and taken over inverse squares, is 197 cm⁻¹.", "The lowest optical vibration's kinetic energy is 100% Cl, and the highest one's 100% Li.", "The structure's symmetry forbids piezoelectricity.", "For comparison, the crystal was relaxed again and calculated wholly in PBEsol, with a U of 3.32 eV on Co. Its volume there is 3.0% smaller. Its gap on the k-mesh is then 2.53 eV. That gives a mean electronic permittivity of 3.21 and a static one of 9.91, with the lowest vibration at 112 cm⁻¹. That relaxation, and any run in PBEsol with phonons or Berry phases, count in this record's times, but not in its values.", "The remaining notes are on the crystal's structure and ground state.", "The spins lie 7.2 Å or more apart and hardly couple, so they would be paramagnetic at all but the lowest temperatures."]}, "run_times": {"this_property": ["r²SCAN+U finite-difference Γ-point phonons with their ground state (30 atoms, 24 k-points, spin-polarised): 8.3 min on 16 vCPUs (AMD EPYC).", "r²SCAN+U single point with Berry-phase polarisation, 27 runs (30 atoms, 48 k-points, spin-polarised): 13 to 50 s each on 16 vCPUs (AMD EPYC), summing to 15 min.", "HSE06 single point (30 atoms, 4 k-points, spin-polarised): 3.8 min on 16 vCPUs (AMD EPYC).", "HSE06 DFPT permittivity and Born charges with their ground state (30 atoms, 4 k-points, spin-polarised): 17 min on 32 vCPUs (AMD EPYC).", "PBEsol+U single point, 2 runs (30 atoms, 24 k-points, spin-polarised): 19 to 20 s each on 4 vCPUs (AMD EPYC).", "PBEsol+U single point (30 atoms, 72 k-points, spin-polarised): 12 s on 16 vCPUs (AMD EPYC).", "PBEsol+U search for the lowest filling of the orbitals (30 atoms, 4 k-points, spin-polarised, light settings): 78 s on 4 vCPUs (AMD EPYC).", "PBEsol+U single point with band energies, 4 runs (30 atoms, 72 k-points, spin-polarised): from 15 s (bands at 5 k-points) to 30 s (bands at 53 k-points) on 16 vCPUs (AMD EPYC), summing to 91 s.", "PBEsol+U DFPT permittivity and Born charges with their ground state (30 atoms, 4 k-points, spin-polarised): 47 s on 16 vCPUs (AMD EPYC).", "PBEsol+U DFPT permittivity and Born charges with their ground state (30 atoms, 36 k-points, further k-points of its own for the field's response, spin-polarised): 2.5 min on 16 vCPUs (AMD EPYC).", "PBEsol+U relaxation, 2 runs (30 atoms, spin-polarised): 17 s (24 k-points, 6 steps) and 22 s (72 k-points, 2 steps) on 16 vCPUs (AMD EPYC).", "PBEsol+U DFPT Γ-point phonons, permittivity and Born charges with their ground state (30 atoms, 36 k-points, 144-point k-mesh for the field's response in a reduced basis, spin-polarised): 40 min on 16 vCPUs (AMD EPYC).", "Together these used 29 vCPU-hours."]}}